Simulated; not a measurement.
{"formula": "GdAl2", "space_group": "Fd-3m", "property": "a first look at the mean thermal expansion and, from orthorhombic up, each axis's", "method": {"name": "quasi-harmonic phonons in a learned potential, starting from the crystal as relaxed in r²SCAN", "program": "the learned potential PET-OMat", "settings": {"potential": "PET-OMat"}, "run_in": "PET-OMat", "by_quantity": ["bulk modulus: PET-OMat, Reuss's bound at 300 K, on a structure that the potential relaxed and DFT didn't", "Grüneisen parameter, linear thermal expansion: PET-OMat, quasi-harmonic to first order, on a structure that the potential relaxed and DFT didn't, at 300 K", "heat capacity: PET-OMat, quasi-harmonic to first order, at constant pressure, on a structure that the potential relaxed and DFT didn't, at 300 K", "mean linear thermal expansion: PET-OMat, quasi-harmonic to first order, on a structure that the potential relaxed and DFT didn't"], "in_general": "The potential, not DFT, relaxes the crystal, whose phonons are calculated with it pulled and pushed. Grüneisen's relation gives the expansion, at the volume of 0 K. A potential's phonons can change erratically with strain. Which axis expands most is often wrong. The potential gives the forces and stresses. Our own scripts relax the crystal and take its compliance and force constants by finite differences, phonopy interpolates those, and the scripts sum over the modes.", "caveats": ["This first-order formula was chosen here over the full quasi-harmonic one because it matched measured expansions better, and this crystal may have been among those compared."]}, "notes": ["Thermal expansion, quasi-harmonic to first order, in the learned potential PET-OMat, which learned PBE. The potential itself relaxed the crystal, to 20.62 Å³ per atom, and every value here is for that structure, which DFT didn't relax. The phonons are on a dense mesh, with the crystal pulled and pushed a little. It leaves out electrons, spins, defects, melting and other changes of phase, and any anharmonicity beyond the modes' shift with strain. PET-OMat takes no spins as input, and learned mostly from parallel ones."], "values": {"mean_linear_thermal_expansion_at_300_K_by_a_learned_potential_in_10⁻⁶/K": 12.8, "mean_linear_thermal_expansion_from_300_to_1000_K_by_a_learned_potential_in_10⁻⁶/K": 13.5, "mean_Grüneisen_parameter_at_300_K_by_a_learned_potential": 1.51, "thermal_pressure_coefficient_at_300_K_by_a_learned_potential_in_MPa/K": 2.81, "Reuss_bulk_modulus_at_300_K_by_a_learned_potential_in_GPa": "71.1 (and 75.0 at 0 K without vibrations)", "heat_capacity_at_constant_pressure_at_300_K_by_a_learned_potential_in_J/(K·mol_of_atoms)": 23.6, "thermal_expansion_along_a_at_300_K_by_a_learned_potential_in_10⁻⁶/K": 12.8, "thermal_expansion_along_b_at_300_K_by_a_learned_potential_in_10⁻⁶/K": 12.8, "thermal_expansion_along_c_at_300_K_by_a_learned_potential_in_10⁻⁶/K": 12.8}, "structure": {"origin_choice": 2, "cell": {"a": 7.889}, "sites": [["Gd", "8a", 0.125, 0.125, 0.125], ["Al", "16d", 0.5, 0.5, 0.5]], "relaxed_in": "r²SCAN", "starting_structure": "a calculated one from the Materials Project"}, "notes_on_the_results": {"notes": ["At 300 K the mean linear coefficient is 12.8 × 10⁻⁶/K. The mean coefficient is 7.9 at 100 K, 11.7 at 200 K, 13.2 at 400 K, 13.4 at 500 K, 13.6 at 700 K, 13.7 at 1000 K and 13.7 at 1300 K, and averages 13.5 from 300 to 1000 K. The modes and the stiffness are kept as at 0 K, so a real crystal's coefficient usually rises further when hot.", "At 300 K the coefficient is the mean Grüneisen parameter, 1.51, times the heat capacity, 1.86 J/(K cm³), over three times the bulk modulus, 73.4 GPa by Reuss's bound, all at the volume that zero-point motion gives at 0 K. The first two multiply to the thermal pressure coefficient, by which the pressure rises at fixed volume: 2.81 MPa/K.", "The lowest third of the modes, at 89 cm⁻¹ on average and with 95% of their kinetic energy on Gd, have a Grüneisen parameter of 1.40, and add 4.2 × 10⁻⁶/K to the mean coefficient. For the middle third (188 cm⁻¹, 96% on Al) those are 1.44 and 4.1, and for the highest (268 cm⁻¹, 99% on Al) 1.72 and 4.5.", "Zero-point motion changes the static crystal's volume by +0.56%, and warming to 300 K by a further +0.78%. That takes the bulk modulus from the static crystal's 75.0 GPa to 71.1. The heat capacity at 300 K is 23.2 J/(K·mol of atoms) at constant volume, and 23.6 at constant pressure."]}, "run_times": {"this_calculation": ["The learned potential PET-OMat, relaxation (6 atoms): 7 s on 4 vCPUs (Intel Xeon).", "The learned potential PET-OMat, relaxation, and quasi-harmonic phonons in supercells (6-atom unit cell): 32 s on 4 vCPUs (Intel Xeon).", "Together these used 2.6 vCPU-minutes."]}}